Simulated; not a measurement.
{"series": "Responses to fields and strains: AlN with 4 Mg on cation sites and 4 Hf on cation sites, in a cell of 48 formula units, as a film", "what_changes": "the strain", "about": "These values are gathered from the members' own records, and the series may have further members that aren't given here. A pair of members is compared in the methods that have both. The methods disagree on it if two put it in opposite orders, each by more than any stated margin, and it's otherwise too close to tell if one is within that margin. Signs are counted likewise. A percentage is null where the mean size is within the margin. Agreement between methods doesn't show that they're right.", "quantities": [{"quantity": "the wurtzite phase's static permittivity along c", "methods_and_checks": ["DFT, for one domain at 0 K, from structures that the learned potential PET-MAD proposed. Each functional has its own relaxations. Against measurements, the static permittivity of stress-free cells in r²SCAN+rVV10 had errors of −35 to +15% (9 values) in AlN and its alloys."], "members": [{"member": "-3%", "r²SCAN+rVV10": 9.95, "r²SCAN": 9.99, "PBEsol": 10.65, "LDA": 10.4}, {"member": "-2%", "r²SCAN+rVV10": 10.19, "r²SCAN": 10.23, "PBEsol": 10.92, "LDA": 10.65}, {"member": "-1%", "r²SCAN+rVV10": 10.46, "r²SCAN": 10.5, "PBEsol": 11.22, "LDA": 10.94}, {"member": "0%", "r²SCAN+rVV10": 10.76, "r²SCAN": 10.79, "PBEsol": 11.57, "LDA": 11.28}, {"member": "1%", "r²SCAN+rVV10": 11.12, "r²SCAN": 11.13, "PBEsol": 11.98, "LDA": 11.69}, {"member": "2%", "r²SCAN+rVV10": 11.53, "r²SCAN": 11.52, "PBEsol": 12.48, "LDA": 12.19}, {"member": "3%", "r²SCAN+rVV10": 12.03, "r²SCAN": 11.99, "PBEsol": 13.12, "LDA": 12.83}], "agreement": {"margin": 0.05, "all methods": {"on_each_member's_sign": {"agree": 7, "disagree": 0}, "on_each_pair's_order": {"agree": 21, "disagree": 0}}, "r²SCAN against r²SCAN+rVV10": {"on_each_member's_sign": {"agree": 7, "disagree": 0}, "on_each_pair's_order": {"agree": 21, "disagree": 0}, "mean_difference": 0.0157, "mean_absolute_difference_as_percent_of_the_mean_size": 0.3, "mean_absolute_difference_in_changes_between_members_as_percent_of_their_mean_size": 3.9}, "PBEsol against r²SCAN+rVV10": {"on_each_member's_sign": {"agree": 7, "disagree": 0}, "on_each_pair's_order": {"agree": 21, "disagree": 0}, "mean_difference": 0.843, "mean_absolute_difference_as_percent_of_the_mean_size": 7.8, "mean_absolute_difference_in_changes_between_members_as_percent_of_their_mean_size": 17.8}, "LDA against r²SCAN+rVV10": {"on_each_member's_sign": {"agree": 7, "disagree": 0}, "on_each_pair's_order": {"agree": 21, "disagree": 0}, "mean_difference": 0.563, "mean_absolute_difference_as_percent_of_the_mean_size": 5.2, "mean_absolute_difference_in_changes_between_members_as_percent_of_their_mean_size": 16.1}}}, {"quantity": "the wurtzite phase's e33, in C/m²", "methods_and_checks": ["DFT, for one domain at 0 K, from structures that the learned potential PET-MAD proposed. Each functional has its own relaxations. Against measurements, the constants e of stress-free cells in r²SCAN+rVV10 had errors of −13 to +24% (14 values) in AlN and its alloys."], "members": [{"member": "-3%", "r²SCAN+rVV10": 1.29, "r²SCAN": 1.24, "PBEsol": 1.35, "LDA": 1.42}, {"member": "-2%", "r²SCAN+rVV10": 1.48, "r²SCAN": 1.43, "PBEsol": 1.54, "LDA": 1.62}, {"member": "-1%", "r²SCAN+rVV10": 1.68, "r²SCAN": 1.63, "PBEsol": 1.76, "LDA": 1.83}, {"member": "0%", "r²SCAN+rVV10": 1.91, "r²SCAN": 1.85, "PBEsol": 2.0, "LDA": 2.08}, {"member": "1%", "r²SCAN+rVV10": 2.16, "r²SCAN": 2.09, "PBEsol": 2.27, "LDA": 2.35}, {"member": "2%", "r²SCAN+rVV10": 2.44, "r²SCAN": 2.37, "PBEsol": 2.58, "LDA": 2.67}, {"member": "3%", "r²SCAN+rVV10": 2.78, "r²SCAN": 2.68, "PBEsol": 2.95, "LDA": 3.06}], "agreement": {"margin": 0.015, "all methods": {"on_each_member's_sign": {"agree": 7, "disagree": 0}, "on_each_pair's_order": {"agree": 21, "disagree": 0}}, "r²SCAN against r²SCAN+rVV10": {"on_each_member's_sign": {"agree": 7, "disagree": 0}, "on_each_pair's_order": {"agree": 21, "disagree": 0}, "mean_difference": -0.0643, "mean_absolute_difference_as_percent_of_the_mean_size": 3.3, "mean_absolute_difference_in_changes_between_members_as_percent_of_their_mean_size": 3.1}, "PBEsol against r²SCAN+rVV10": {"on_each_member's_sign": {"agree": 7, "disagree": 0}, "on_each_pair's_order": {"agree": 21, "disagree": 0}, "mean_difference": 0.101, "mean_absolute_difference_as_percent_of_the_mean_size": 5.2, "mean_absolute_difference_in_changes_between_members_as_percent_of_their_mean_size": 7.6}, "LDA against r²SCAN+rVV10": {"on_each_member's_sign": {"agree": 7, "disagree": 0}, "on_each_pair's_order": {"agree": 21, "disagree": 0}, "mean_difference": 0.184, "mean_absolute_difference_as_percent_of_the_mean_size": 9.4, "mean_absolute_difference_in_changes_between_members_as_percent_of_their_mean_size": 9.8}}}, {"quantity": "the wurtzite phase's d33 with its plane clamped, in pm/V", "methods_and_checks": ["DFT, for one domain at 0 K, from structures that the learned potential PET-MAD proposed. Each functional has its own relaxations. Against measurements, the constants d of stress-free cells in r²SCAN+rVV10 had errors of −22 to +28% (9 values) in AlN and its alloys."], "members": [{"member": "-3%", "r²SCAN+rVV10": 3.34, "r²SCAN": 3.23, "PBEsol": 3.77, "LDA": 3.78}, {"member": "-2%", "r²SCAN+rVV10": 4.11, "r²SCAN": 3.98, "PBEsol": 4.65, "LDA": 4.65}, {"member": "-1%", "r²SCAN+rVV10": 5.06, "r²SCAN": 4.91, "PBEsol": 5.75, "LDA": 5.74}, {"member": "0%", "r²SCAN+rVV10": 6.26, "r²SCAN": 6.07, "PBEsol": 7.17, "LDA": 7.15}, {"member": "1%", "r²SCAN+rVV10": 7.82, "r²SCAN": 7.55, "PBEsol": 9.06, "LDA": 9.04}, {"member": "2%", "r²SCAN+rVV10": 9.91, "r²SCAN": 9.53, "PBEsol": 11.69, "LDA": 11.7}, {"member": "3%", "r²SCAN+rVV10": 12.97, "r²SCAN": 12.34, "PBEsol": 15.75, "LDA": 15.85}], "agreement": {"margin": 0.05, "all methods": {"on_each_member's_sign": {"agree": 7, "disagree": 0}, "on_each_pair's_order": {"agree": 21, "disagree": 0}}, "r²SCAN against r²SCAN+rVV10": {"on_each_member's_sign": {"agree": 7, "disagree": 0}, "on_each_pair's_order": {"agree": 21, "disagree": 0}, "mean_difference": -0.266, "mean_absolute_difference_as_percent_of_the_mean_size": 3.8, "mean_absolute_difference_in_changes_between_members_as_percent_of_their_mean_size": 5.0}, "PBEsol against r²SCAN+rVV10": {"on_each_member's_sign": {"agree": 7, "disagree": 0}, "on_each_pair's_order": {"agree": 21, "disagree": 0}, "mean_difference": 1.2, "mean_absolute_difference_as_percent_of_the_mean_size": 16.9, "mean_absolute_difference_in_changes_between_members_as_percent_of_their_mean_size": 23.3}, "LDA against r²SCAN+rVV10": {"on_each_member's_sign": {"agree": 7, "disagree": 0}, "on_each_pair's_order": {"agree": 21, "disagree": 0}, "mean_difference": 1.21, "mean_absolute_difference_as_percent_of_the_mean_size": 17.1, "mean_absolute_difference_in_changes_between_members_as_percent_of_their_mean_size": 24.0}}}, {"quantity": "the wurtzite phase's thickness coupling kt², in %", "methods_and_checks": ["DFT, for one domain at 0 K, from structures that the learned potential PET-MAD proposed. Each functional has its own relaxations. Against measurements, the coupling of stress-free cells in r²SCAN+rVV10 had errors of −4 to +94% (7 values) in AlN and its alloys."], "members": [{"member": "-3%", "r²SCAN+rVV10": 4.7, "r²SCAN": 4.3, "PBEsol": 5.1, "LDA": 5.5}, {"member": "-2%", "r²SCAN+rVV10": 6.3, "r²SCAN": 5.9, "PBEsol": 6.9, "LDA": 7.4}, {"member": "-1%", "r²SCAN+rVV10": 8.4, "r²SCAN": 7.9, "PBEsol": 9.2, "LDA": 9.8}, {"member": "0%", "r²SCAN+rVV10": 11.1, "r²SCAN": 10.5, "PBEsol": 12.3, "LDA": 12.9}, {"member": "1%", "r²SCAN+rVV10": 14.6, "r²SCAN": 13.8, "PBEsol": 16.2, "LDA": 17.0}, {"member": "2%", "r²SCAN+rVV10": 19.2, "r²SCAN": 18.1, "PBEsol": 21.4, "LDA": 22.5}, {"member": "3%", "r²SCAN+rVV10": 25.3, "r²SCAN": 23.8, "PBEsol": 28.6, "LDA": 30.0}], "agreement": {"margin": 0.15, "all methods": {"on_each_member's_sign": {"agree": 7, "disagree": 0}, "on_each_pair's_order": {"agree": 21, "disagree": 0}}, "r²SCAN against r²SCAN+rVV10": {"on_each_member's_sign": {"agree": 7, "disagree": 0}, "on_each_pair's_order": {"agree": 21, "disagree": 0}, "mean_difference": -0.757, "mean_absolute_difference_as_percent_of_the_mean_size": 5.9, "mean_absolute_difference_in_changes_between_members_as_percent_of_their_mean_size": 5.3}, "PBEsol against r²SCAN+rVV10": {"on_each_member's_sign": {"agree": 7, "disagree": 0}, "on_each_pair's_order": {"agree": 21, "disagree": 0}, "mean_difference": 1.44, "mean_absolute_difference_as_percent_of_the_mean_size": 11.3, "mean_absolute_difference_in_changes_between_members_as_percent_of_their_mean_size": 13.5}, "LDA against r²SCAN+rVV10": {"on_each_member's_sign": {"agree": 7, "disagree": 0}, "on_each_pair's_order": {"agree": 21, "disagree": 0}, "mean_difference": 2.21, "mean_absolute_difference_as_percent_of_the_mean_size": 17.3, "mean_absolute_difference_in_changes_between_members_as_percent_of_their_mean_size": 18.2}}}, {"quantity": "the wurtzite phase's C33, in GPa", "methods_and_checks": ["DFT, for one domain at 0 K, from structures that the learned potential PET-MAD proposed. Each functional has its own relaxations. Against measurements, the stiffness of stress-free cells in r²SCAN+rVV10 had errors of −16 to +14% (19 values) in AlN and its alloys."], "members": [{"member": "-3%", "r²SCAN+rVV10": 387.0, "r²SCAN": 385.0, "PBEsol": 359.0, "LDA": 376.0}, {"member": "-2%", "r²SCAN+rVV10": 360.0, "r²SCAN": 359.0, "PBEsol": 332.0, "LDA": 348.0}, {"member": "-1%", "r²SCAN+rVV10": 332.0, "r²SCAN": 332.0, "PBEsol": 306.0, "LDA": 319.0}, {"member": "0%", "r²SCAN+rVV10": 305.0, "r²SCAN": 305.0, "PBEsol": 278.0, "LDA": 290.0}, {"member": "1%", "r²SCAN+rVV10": 276.0, "r²SCAN": 277.0, "PBEsol": 250.0, "LDA": 260.0}, {"member": "2%", "r²SCAN+rVV10": 246.0, "r²SCAN": 249.0, "PBEsol": 221.0, "LDA": 229.0}, {"member": "3%", "r²SCAN+rVV10": 214.0, "r²SCAN": 217.0, "PBEsol": 188.0, "LDA": 193.0}], "agreement": {"margin": 1.5, "all methods": {"on_each_member's_sign": {"agree": 7, "disagree": 0}, "on_each_pair's_order": {"agree": 21, "disagree": 0}}, "r²SCAN against r²SCAN+rVV10": {"on_each_member's_sign": {"agree": 7, "disagree": 0}, "on_each_pair's_order": {"agree": 21, "disagree": 0}, "mean_difference": 0.571, "mean_absolute_difference_as_percent_of_the_mean_size": 0.5, "mean_absolute_difference_in_changes_between_members_as_percent_of_their_mean_size": 3.0}, "PBEsol against r²SCAN+rVV10": {"on_each_member's_sign": {"agree": 7, "disagree": 0}, "on_each_pair's_order": {"agree": 21, "disagree": 0}, "mean_difference": -26.6, "mean_absolute_difference_as_percent_of_the_mean_size": 8.8, "mean_absolute_difference_in_changes_between_members_as_percent_of_their_mean_size": 1.7}, "LDA against r²SCAN+rVV10": {"on_each_member's_sign": {"agree": 7, "disagree": 0}, "on_each_pair's_order": {"agree": 21, "disagree": 0}, "mean_difference": -15.0, "mean_absolute_difference_as_percent_of_the_mean_size": 5.0, "mean_absolute_difference_in_changes_between_members_as_percent_of_their_mean_size": 5.4}}}]}